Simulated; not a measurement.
{"formula": "RbPbBiO3", "space_group": "P2_1/m", "property": "effective masses", "method": {"name": "r²SCAN without spin–orbit coupling or phonons, as the bare bands' conductivity masses, averaged over each edge's carriers at 300 K", "program": "The DFT code and BoltzTraP2 26.3.1", "known_error": "In our tests against HSE06 with spin–orbit coupling, r²SCAN's mean masses were 8% off for the electrons of 12 semiconductors and 13% off for the holes of nine, which were mostly too light."}, "notes": ["A carrier's mass is the harmonic mean over directions.", "The distance to the next band is the least at one k-point, among the states within 0.1 eV of the edge.", "Spin–orbit coupling on its heavy atoms can change the masses markedly.", "Coordinates of k are in the reciprocal axes of the conventional cell.", "The remaining notes are on the crystal's structure and ground state.", "The gap in r²SCAN is typically 20 to 30% too narrow, by our tests.", "With spin–orbit coupling a gap in r²SCAN is usually too narrow, so it needn't be nearer the real one than the gap without."], "values": {"electron_mass_mₑ": 0.63, "electron_masses_by_direction_mₑ": {"along b": 0.43, "at 9° from the normal to the bc plane": 0.54, "at 9° from c": 1.9}, "electron_density_of_states_mass_mₑ": 0.71, "effective_density_of_conduction_states_at_300_K_per_cm3": 1.5e+19, "conduction_bottom_at": "zone-boundary point k = (0.5, 0, −0.5)", "distance_to_the_next_conduction_band_eV": 0.84, "hole_mass_mₑ": 2.3, "hole_masses_by_direction_mₑ": {"at 2° from a": 0.97, "along b": 6.5, "at 2° from the normal to the ab plane": 7.5}, "hole_density_of_states_mass_mₑ": 4.2, "effective_density_of_valence_states_at_300_K_per_cm3": 2.2e+20, "valence_top_at": "near k = (0, 0.12, 0)", "distance_to_the_next_valence_band_eV": 0.48}, "structure": {"cell": {"a": 6.241, "b": 3.524, "c": 11.265, "beta": 94.15}, "sites": [["Rb", "2e", 0.227, 0.25, 0.2441], ["Pb", "2e", 0.7723, 0.25, 0.4235], ["Bi", "2e", 0.2966, 0.25, 0.911], ["O", "2e", 0.0155, 0.25, 0.6087], ["O", "2e", 0.6849, 0.25, 0.2117], ["O", "2e", 0.6303, 0.25, 0.9354]], "relaxed_in": "r²SCAN", "starting_structure": "a calculated one from the Alexandria database"}, "ground_state": {"method": "r²SCAN", "program": "dft", "energy_above_hull_meV_per_atom": 34, "magnetic_order": "none"}, "run_times": {"this_property": ["r²SCAN single point with band energies (12 atoms, 40 k-points, bands at 65 k-points): 19 s on 4 vCPUs (Intel Xeon).", "r²SCAN single point with band energies, 5 runs (12 atoms, 40 k-points): from 9 s (bands at 70 k-points) to 31 s (bands at 277 k-points) on 16 vCPUs (Intel Xeon), summing to 89 s.", "BoltzTraP2, band interpolation and Boltzmann transport (12 atoms, 2 bands, 632 irreducible k-points): 23 s on 4 vCPUs (AMD EPYC).", "Together these used 27 vCPU-minutes."]}}